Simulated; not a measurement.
{"formula": "K2SnCl4·H2O", "space_group": "Pnma", "property": "infrared spectrum", "method": {"name": "r²SCAN, from the harmonic vibrations at Γ and the Born charges", "program": "dft", "known_error": "In our tests of r²SCAN on 200 measured infrared and Raman lines of 41 crystals, half of the frequencies were within 1.6% and nine in ten within 7%, soft ones worst, but no intensity was compared with a measurement."}, "notes": ["By symmetry, the optical modes are 18Ag + 12B1g + 18B2g + 12B3g, seen in Raman spectra alone; 17B1u + 11B2u + 17B3u, seen in infrared spectra alone; and 12Au, seen in neither.", "Only a few kinds of bond are examined in naming a mode's motion, so it may also stretch others.", "The lines are at their harmonic, transverse frequencies. Stability away from Γ wasn't calculated. Intensities are areas, averaged over directions and for a mole of the formula as it's written. A relative one has the largest as 100, and is null where symmetry forbids the line. Brackets give the direction of the field that is absorbed. Only the main shares of the kinetic energy are given.", "Harmonic stretches of bonds to H lie several per cent above the real ones.", "The values leave out spin–orbit coupling.", "The remaining notes are on the crystal's structure and ground state.", "The gap in r²SCAN is typically 20 to 30% too narrow, by our tests."], "values": {"infrared_active_lines": 45, "strongest_line_cm-1": 3574, "its_intensity_km_per_mol": 892, "total_intensity_km_per_mol": 3307, "highest_polar_longitudinal_frequency_cm-1": 3723, "lines": [{"frequency_cm-1": 35, "symmetry": "Ag", "relative_intensity": null, "raman_active": true, "kinetic_energy": "K 50%, Cl 38%"}, {"frequency_cm-1": 39, "symmetry": "B3u (∥ a)", "relative_intensity": 0, "raman_active": false, "kinetic_energy": "Sn 54%, Cl 40%"}, {"frequency_cm-1": 39, "symmetry": "Au", "relative_intensity": null, "raman_active": false, "kinetic_energy": "Sn 61%, Cl 38%"}, {"frequency_cm-1": 46, "symmetry": "B1g", "relative_intensity": null, "raman_active": true, "kinetic_energy": "K 44%, Cl 37%"}, {"frequency_cm-1": 46, "symmetry": "B1u (∥ c)", "relative_intensity": 0, "raman_active": false, "kinetic_energy": "Sn 50%, Cl 27%, K 20%"}, {"frequency_cm-1": 48, "symmetry": "B3g", "relative_intensity": null, "raman_active": true, "kinetic_energy": "Cl 43%, K 39%"}, {"frequency_cm-1": 49, "symmetry": "Ag", "relative_intensity": null, "raman_active": true, "kinetic_energy": "Sn 70%, Cl 26%"}, {"frequency_cm-1": 49, "symmetry": "B2g", "relative_intensity": null, "raman_active": true, "kinetic_energy": "Sn 72%, Cl 24%"}, {"frequency_cm-1": 55, "symmetry": "B3g", "relative_intensity": null, "raman_active": true, "kinetic_energy": "K 43%, Cl 37%, Sn 18%"}, {"frequency_cm-1": 57, "symmetry": "B2u (∥ b)", "relative_intensity": 0, "raman_active": false, "kinetic_energy": "K 35%, Cl 30%, Sn 25%"}, {"frequency_cm-1": 57, "symmetry": "Ag", "relative_intensity": null, "raman_active": true, "kinetic_energy": "Sn 49%, Cl 40%"}, {"frequency_cm-1": 58, "symmetry": "B2g", "relative_intensity": null, "raman_active": true, "kinetic_energy": "Sn 65%, Cl 31%"}, {"frequency_cm-1": 59, "symmetry": "B2u (∥ b)", "relative_intensity": 5, "raman_active": false, "kinetic_energy": "Cl 63%, K 35%"}, {"frequency_cm-1": 62, "symmetry": "Au", "relative_intensity": null, "raman_active": false, "kinetic_energy": "K 47%, Cl 32%"}, {"frequency_cm-1": 65, "symmetry": "Au", "relative_intensity": null, "raman_active": false, "kinetic_energy": "Cl 61%, K 24%"}, {"frequency_cm-1": 66, "symmetry": "B1u (∥ c)", "relative_intensity": 2, "raman_active": false, "kinetic_energy": "Cl 39%, Sn 30%, K 30%"}, {"frequency_cm-1": 66, "symmetry": "B3u (∥ a)", "relative_intensity": 4, "raman_active": false, "kinetic_energy": "K 34%, Sn 32%, Cl 28%"}, {"frequency_cm-1": 66, "symmetry": "B3g", "relative_intensity": null, "raman_active": true, "kinetic_energy": "Cl 72%, K 17%"}, {"frequency_cm-1": 67, "symmetry": "B1g", "relative_intensity": null, "raman_active": true, "kinetic_energy": "Cl 64%"}, {"frequency_cm-1": 71, "symmetry": "B2u (∥ b)", "relative_intensity": 8, "raman_active": false, "kinetic_energy": "Cl 56%, Sn 22%, K 21%"}, {"frequency_cm-1": 75, "symmetry": "B3g", "relative_intensity": null, "raman_active": true, "kinetic_energy": "K 46%, Cl 26%, Sn 16%"}, {"frequency_cm-1": 77, "symmetry": "B2g", "relative_intensity": null, "raman_active": true, "kinetic_energy": "Cl 60%, K 27%"}, {"frequency_cm-1": 77, "symmetry": "B1g", "relative_intensity": null, "raman_active": true, "kinetic_energy": "K 47%, Cl 44%"}, {"frequency_cm-1": 80, "symmetry": "Ag", "relative_intensity": null, "raman_active": true, "kinetic_energy": "Cl 55%, K 32%"}, {"frequency_cm-1": 83, "symmetry": "Au", "relative_intensity": null, "raman_active": false, "kinetic_energy": "K 68%, Cl 23%"}, {"frequency_cm-1": 83, "symmetry": "B1g", "relative_intensity": null, "raman_active": true, "kinetic_energy": "K 45%, Sn 31%, Cl 22%"}, {"frequency_cm-1": 83, "symmetry": "B1u (∥ c)", "relative_intensity": 1, "raman_active": false, "kinetic_energy": "Cl 79%"}, {"frequency_cm-1": 87, "symmetry": "Au", "relative_intensity": null, "raman_active": false, "kinetic_energy": "Cl 60%, K 37%"}, {"frequency_cm-1": 88, "symmetry": "B2u (∥ b)", "relative_intensity": 0, "raman_active": false, "kinetic_energy": "K 72%, Cl 25%"}, {"frequency_cm-1": 88, "symmetry": "B3u (∥ a)", "relative_intensity": 6, "raman_active": false, "kinetic_energy": "Cl 82%"}, {"frequency_cm-1": 89, "symmetry": "Ag", "relative_intensity": null, "raman_active": true, "kinetic_energy": "Cl 56%, K 22%, Sn 19%"}, {"frequency_cm-1": 89, "symmetry": "B1g", "relative_intensity": null, "raman_active": true, "kinetic_energy": "K 69%, Cl 16%"}, {"frequency_cm-1": 91, "symmetry": "B2g", "relative_intensity": null, "raman_active": true, "kinetic_energy": "Cl 75%, K 15%"}, {"frequency_cm-1": 92, "symmetry": "Ag", "relative_intensity": null, "raman_active": true, "kinetic_energy": "K 60%, Cl 26%"}, {"frequency_cm-1": 95, "symmetry": "B1u (∥ c)", "relative_intensity": 4, "raman_active": false, "kinetic_energy": "Cl 56%, K 41%"}, {"frequency_cm-1": 95, "symmetry": "B2g", "relative_intensity": null, "raman_active": true, "kinetic_energy": "K 70%, Cl 18%"}, {"frequency_cm-1": 98, "symmetry": "B1u (∥ c)", "relative_intensity": 0, "raman_active": false, "kinetic_energy": "K 57%, Cl 17%, O 16%"}, {"frequency_cm-1": 98, "symmetry": "B3u (∥ a)", "relative_intensity": 8, "raman_active": false, "kinetic_energy": "Cl 75%, K 21%"}, {"frequency_cm-1": 102, "symmetry": "B3g", "relative_intensity": null, "raman_active": true, "kinetic_energy": "Cl 78%"}, {"frequency_cm-1": 106, "symmetry": "Au", "relative_intensity": null, "raman_active": false, "kinetic_energy": "K 70%, Cl 28%"}, {"frequency_cm-1": 106, "symmetry": "B2u (∥ b)", "relative_intensity": 1, "raman_active": false, "kinetic_energy": "Cl 64%, K 19%"}, {"frequency_cm-1": 110, "symmetry": "B1g", "relative_intensity": null, "raman_active": true, "kinetic_energy": "Cl 71%, K 23%"}, {"frequency_cm-1": 110, "symmetry": "B3g", "relative_intensity": null, "raman_active": true, "kinetic_energy": "K 70%"}, {"frequency_cm-1": 112, "symmetry": "B2g", "relative_intensity": null, "raman_active": true, "kinetic_energy": "Cl 85%"}, {"frequency_cm-1": 113, "symmetry": "B1u (∥ c)", "relative_intensity": 1, "raman_active": false, "kinetic_energy": "Cl 63%, K 32%"}, {"frequency_cm-1": 114, "symmetry": "Ag", "relative_intensity": null, "raman_active": true, "kinetic_energy": "Cl 58%, K 36%"}, {"frequency_cm-1": 117, "symmetry": "Au", "relative_intensity": null, "raman_active": false, "kinetic_energy": "Cl 77%, K 21%"}, {"frequency_cm-1": 119, "symmetry": "B3u (∥ a)", "relative_intensity": 1, "raman_active": false, "kinetic_energy": "Cl 44%, K 40%"}, {"frequency_cm-1": 120, "symmetry": "B2g", "relative_intensity": null, "raman_active": true, "kinetic_energy": "K 68%, Cl 18%"}, {"frequency_cm-1": 122, "symmetry": "B3u (∥ a)", "relative_intensity": 2, "raman_active": false, "kinetic_energy": "K 48%, Cl 39%"}, {"frequency_cm-1": 127, "symmetry": "B1g", "relative_intensity": null, "raman_active": true, "kinetic_energy": "Cl 91%"}, {"frequency_cm-1": 128, "symmetry": "Ag", "relative_intensity": null, "raman_active": true, "kinetic_energy": "Cl 49%, K 33%"}, {"frequency_cm-1": 131, "symmetry": "B2g", "relative_intensity": null, "raman_active": true, "kinetic_energy": "Cl 73%"}, {"frequency_cm-1": 131, "symmetry": "B1u (∥ c)", "relative_intensity": 8, "raman_active": false, "kinetic_energy": "Cl 47%, K 38%"}, {"frequency_cm-1": 132, "symmetry": "B3g", "relative_intensity": null, "raman_active": true, "kinetic_energy": "Cl 59%, K 34%"}, {"frequency_cm-1": 133, "symmetry": "B1g", "relative_intensity": null, "raman_active": true, "kinetic_energy": "Cl 58%, K 20%, O 19%"}, {"frequency_cm-1": 133, "symmetry": "B3u (∥ a)", "relative_intensity": 0, "raman_active": false, "kinetic_energy": "K 67%, O 17%"}, {"frequency_cm-1": 133, "symmetry": "B2u (∥ b)", "relative_intensity": 7, "raman_active": false, "kinetic_energy": "Cl 58%, K 35%"}, {"frequency_cm-1": 134, "symmetry": "Ag", "relative_intensity": null, "raman_active": true, "kinetic_energy": "Cl 76%"}, {"frequency_cm-1": 136, "symmetry": "B2g", "relative_intensity": null, "raman_active": true, "kinetic_energy": "K 49%, Cl 38%"}, {"frequency_cm-1": 137, "symmetry": "B1u (∥ c)", "relative_intensity": 0, "raman_active": false, "kinetic_energy": "Cl 64%, Sn 17%, K 16%"}, {"frequency_cm-1": 138, "symmetry": "B3g", "relative_intensity": null, "raman_active": true, "kinetic_energy": "Cl 83%"}, {"frequency_cm-1": 143, "symmetry": "B3u (∥ a)", "relative_intensity": 9, "raman_active": false, "kinetic_energy": "Cl 71%, K 21%"}, {"frequency_cm-1": 145, "symmetry": "Au", "relative_intensity": null, "raman_active": false, "kinetic_energy": "Cl 92%"}, {"frequency_cm-1": 145, "symmetry": "B2u (∥ b)", "relative_intensity": 4, "raman_active": false, "kinetic_energy": "Cl 71%, K 25%"}, {"frequency_cm-1": 147, "symmetry": "B3u (∥ a)", "relative_intensity": 0, "raman_active": false, "kinetic_energy": "Cl 69%, Sn 16%"}, {"frequency_cm-1": 149, "symmetry": "B1u (∥ c)", "relative_intensity": 0, "raman_active": false, "kinetic_energy": "Cl 63%, O 20%"}, {"frequency_cm-1": 153, "symmetry": "Ag", "relative_intensity": null, "raman_active": true, "kinetic_energy": "Cl 71%, K 18%"}, {"frequency_cm-1": 155, "symmetry": "Au", "relative_intensity": null, "raman_active": false, "kinetic_energy": "O 65%, K 29%", "motion": "shifts H₂O groups"}, {"frequency_cm-1": 157, "symmetry": "B2u (∥ b)", "relative_intensity": 6, "raman_active": false, "kinetic_energy": "O 54%, K 34%", "motion": "shifts H₂O groups"}, {"frequency_cm-1": 157, "symmetry": "B3g", "relative_intensity": null, "raman_active": true, "kinetic_energy": "O 56%, K 33%", "motion": "shifts H₂O groups"}, {"frequency_cm-1": 158, "symmetry": "B1g", "relative_intensity": null, "raman_active": true, "kinetic_energy": "O 48%, K 32%, Cl 16%"}, {"frequency_cm-1": 158, "symmetry": "B2g", "relative_intensity": null, "raman_active": true, "kinetic_energy": "Cl 64%, K 20%"}, {"frequency_cm-1": 159, "symmetry": "Ag", "relative_intensity": null, "raman_active": true, "kinetic_energy": "O 59%, Cl 32%", "motion": "shifts H₂O groups"}, {"frequency_cm-1": 160, "symmetry": "B1u (∥ c)", "relative_intensity": 1, "raman_active": false, "kinetic_energy": "O 51%, Cl 40%", "motion": "shifts H₂O groups"}, {"frequency_cm-1": 160, "symmetry": "B3u (∥ a)", "relative_intensity": 2, "raman_active": false, "kinetic_energy": "O 60%, Cl 27%", "motion": "shifts H₂O groups"}, {"frequency_cm-1": 165, "symmetry": "B2g", "relative_intensity": null, "raman_active": true, "kinetic_energy": "O 50%, Cl 39%", "motion": "shifts H₂O groups"}, {"frequency_cm-1": 185, "symmetry": "B1u (∥ c)", "relative_intensity": 0, "raman_active": false, "kinetic_energy": "O 64%, K 19%", "motion": "shifts H₂O groups"}, {"frequency_cm-1": 186, "symmetry": "B2g", "relative_intensity": null, "raman_active": true, "kinetic_energy": "O 42%, Cl 32%"}, {"frequency_cm-1": 186, "symmetry": "B3u (∥ a)", "relative_intensity": 2, "raman_active": false, "kinetic_energy": "O 55%, K 19%, Cl 18%", "motion": "shifts H₂O groups"}, {"frequency_cm-1": 188, "symmetry": "B2u (∥ b)", "relative_intensity": 14, "raman_active": false, "kinetic_energy": "Cl 81%", "motion": "stretches Sn–Cl"}, {"frequency_cm-1": 189, "symmetry": "Au", "relative_intensity": null, "raman_active": false, "kinetic_energy": "Cl 83%", "motion": "stretches Sn–Cl"}, {"frequency_cm-1": 191, "symmetry": "Ag", "relative_intensity": null, "raman_active": true, "kinetic_energy": "O 51%, Cl 21%, K 17%", "motion": "shifts H₂O groups"}, {"frequency_cm-1": 198, "symmetry": "Ag", "relative_intensity": null, "raman_active": true, "kinetic_energy": "Cl 72%", "motion": "stretches Sn–Cl"}, {"frequency_cm-1": 209, "symmetry": "B3u (∥ a)", "relative_intensity": 11, "raman_active": false, "kinetic_energy": "Cl 76%", "motion": "stretches Sn–Cl"}, {"frequency_cm-1": 215, "symmetry": "B3g", "relative_intensity": null, "raman_active": true, "kinetic_energy": "Cl 78%, Sn 18%", "motion": "stretches Sn–Cl"}, {"frequency_cm-1": 217, "symmetry": "B1g", "relative_intensity": null, "raman_active": true, "kinetic_energy": "Cl 78%, Sn 18%", "motion": "stretches Sn–Cl"}, {"frequency_cm-1": 220, "symmetry": "B2g", "relative_intensity": null, "raman_active": true, "kinetic_energy": "Cl 65%", "motion": "stretches Sn–Cl"}, {"frequency_cm-1": 226, "symmetry": "B1u (∥ c)", "relative_intensity": 0, "raman_active": false, "kinetic_energy": "Cl 77%, Sn 21%", "motion": "stretches Sn–Cl"}, {"frequency_cm-1": 238, "symmetry": "Ag", "relative_intensity": null, "raman_active": true, "kinetic_energy": "Cl 81%, Sn 17%", "motion": "stretches Sn–Cl"}, {"frequency_cm-1": 240, "symmetry": "B2g", "relative_intensity": null, "raman_active": true, "kinetic_energy": "Cl 77%, Sn 16%", "motion": "stretches Sn–Cl"}, {"frequency_cm-1": 258, "symmetry": "B1u (∥ c)", "relative_intensity": 11, "raman_active": false, "kinetic_energy": "Cl 78%, Sn 20%", "motion": "stretches Sn–Cl"}, {"frequency_cm-1": 262, "symmetry": "B3u (∥ a)", "relative_intensity": 0, "raman_active": false, "kinetic_energy": "Cl 77%, Sn 21%", "motion": "stretches Sn–Cl"}, {"frequency_cm-1": 397, "symmetry": "B2u (∥ b)", "relative_intensity": 29, "raman_active": false, "kinetic_energy": "H 92%", "motion": "turns H₂O groups"}, {"frequency_cm-1": 397, "symmetry": "Au", "relative_intensity": null, "raman_active": false, "kinetic_energy": "H 92%", "motion": "turns H₂O groups"}, {"frequency_cm-1": 410, "symmetry": "B3g", "relative_intensity": null, "raman_active": true, "kinetic_energy": "H 91%", "motion": "turns H₂O groups"}, {"frequency_cm-1": 412, "symmetry": "B1g", "relative_intensity": null, "raman_active": true, "kinetic_energy": "H 91%", "motion": "turns H₂O groups"}, {"frequency_cm-1": 454, "symmetry": "B3u (∥ a)", "relative_intensity": 5, "raman_active": false, "kinetic_energy": "H 94%", "motion": "turns H₂O groups"}, {"frequency_cm-1": 455, "symmetry": "Ag", "relative_intensity": null, "raman_active": true, "kinetic_energy": "H 95%", "motion": "turns H₂O groups"}, {"frequency_cm-1": 458, "symmetry": "B1u (∥ c)", "relative_intensity": 11, "raman_active": false, "kinetic_energy": "H 94%", "motion": "turns H₂O groups"}, {"frequency_cm-1": 464, "symmetry": "B2g", "relative_intensity": null, "raman_active": true, "kinetic_energy": "H 94%", "motion": "turns H₂O groups"}, {"frequency_cm-1": 564, "symmetry": "B2u (∥ b)", "relative_intensity": 17, "raman_active": false, "kinetic_energy": "H 97%", "motion": "turns H₂O groups"}, {"frequency_cm-1": 565, "symmetry": "Au", "relative_intensity": null, "raman_active": false, "kinetic_energy": "H 97%", "motion": "turns H₂O groups"}, {"frequency_cm-1": 578, "symmetry": "B3g", "relative_intensity": null, "raman_active": true, "kinetic_energy": "H 95%", "motion": "turns H₂O groups"}, {"frequency_cm-1": 578, "symmetry": "B1g", "relative_intensity": null, "raman_active": true, "kinetic_energy": "H 94%", "motion": "turns H₂O groups"}, {"frequency_cm-1": 1644, "symmetry": "B3u (∥ a)", "relative_intensity": 16, "raman_active": false, "kinetic_energy": "H 93%", "motion": "bends H₂O groups"}, {"frequency_cm-1": 1644, "symmetry": "B2g", "relative_intensity": null, "raman_active": true, "kinetic_energy": "H 93%", "motion": "bends H₂O groups"}, {"frequency_cm-1": 1644, "symmetry": "Ag", "relative_intensity": null, "raman_active": true, "kinetic_energy": "H 93%", "motion": "bends H₂O groups"}, {"frequency_cm-1": 1645, "symmetry": "B1u (∥ c)", "relative_intensity": 8, "raman_active": false, "kinetic_energy": "H 93%", "motion": "bends H₂O groups"}, {"frequency_cm-1": 3574, "symmetry": "B3u (∥ a)", "relative_intensity": 100, "raman_active": false, "kinetic_energy": "H 95%", "motion": "stretches O–H"}, {"frequency_cm-1": 3574, "symmetry": "Ag", "relative_intensity": null, "raman_active": true, "kinetic_energy": "H 95%", "motion": "stretches O–H"}, {"frequency_cm-1": 3577, "symmetry": "B1u (∥ c)", "relative_intensity": 0, "raman_active": false, "kinetic_energy": "H 95%", "motion": "stretches O–H"}, {"frequency_cm-1": 3577, "symmetry": "B2g", "relative_intensity": null, "raman_active": true, "kinetic_energy": "H 95%", "motion": "stretches O–H"}, {"frequency_cm-1": 3718, "symmetry": "Ag", "relative_intensity": null, "raman_active": true, "kinetic_energy": "H 94%", "motion": "stretches O–H"}, {"frequency_cm-1": 3718, "symmetry": "B3u (∥ a)", "relative_intensity": 13, "raman_active": false, "kinetic_energy": "H 94%", "motion": "stretches O–H"}, {"frequency_cm-1": 3718, "symmetry": "B1u (∥ c)", "relative_intensity": 50, "raman_active": false, "kinetic_energy": "H 94%", "motion": "stretches O–H"}, {"frequency_cm-1": 3719, "symmetry": "B2g", "relative_intensity": null, "raman_active": true, "kinetic_energy": "H 94%", "motion": "stretches O–H"}]}, "structure": {"cell": {"a": 11.996, "b": 9.142, "c": 8.309}, "sites": [["K", "8d", 0.1856, 0.0189, 0.1411], ["Sn", "4c", 0.012, 0.25, 0.4923], ["O", "4c", 0.0434, 0.25, 0.0568], ["H", "4c", 0.0482, 0.25, 0.9405], ["H", "4c", 0.4639, 0.25, 0.4201], ["Cl", "4c", 0.27, 0.25, 0.4088], ["Cl", "4c", 0.3068, 0.25, 0.9024], ["Cl", "8d", 0.0564, 0.0544, 0.7062]], "relaxed_in": "r²SCAN", "starting_structure": "a measured one from the Crystallography Open Database"}, "ground_state": {"method": "r²SCAN", "program": "dft", "energy_above_hull_meV_per_atom": 0, "magnetic_order": "none"}, "notes_on_the_results": {"notes": ["The Born charges, as means over directions and each element's atoms, are 1.21 for K, 2.73 for Sn, −1.10 for O, 0.55 for H and −1.28 for Cl. A line's dipole needn't follow from the mean Born charges, since their principal values run from 2.06 to 3.17 for Sn, from 0.37 to 0.99 for H and from −2.12 to −0.69 for Cl."]}, "run_times": {"this_property": ["r²SCAN DFPT Γ-point phonons, permittivity and Born charges with their ground state (40 atoms, 18 k-points, further k-points of its own for the field's response): 2.2 min on 16 vCPUs (AMD EPYC)."]}}